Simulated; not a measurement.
{"formula": "Al2Se3", "space_group": "Cc", "property": "point defect", "of": {"defect": "Se vacancy", "site": ["Se", "4a", 0.1352, 0.4152, 0.3644]}, "method": {"name": "DD-RSH-CAM supercell at one k-point, with the atoms held where r²SCAN+rVV10 left them after a search in PBEsol, and corrected for its size", "program": "VASP 6.6.1, with our DFT code for the band gap and the permittivities, and pydefect 0.10.1 for the correction", "known_error": "Seven anion vacancies' levels were 0.2 eV from measured ones on average."}, "notes": ["Charges from +2 to −2 were calculated, in a supercell of 50 atoms whose images lie 10.8 Å apart. There, at one mean-value k-point, away from Γ, VASP relaxed 17 defect structures with PBEsol, and then, with r²SCAN+rVV10, the best at each charge that the defect held. A relaxation stops, often at its first step in the second functional, once it is predicted to gain under 4 meV more in the first or 8 meV in the second, and that gain is counted. One that runs out of steps may have up to 50 meV left. The size correction (after Kumagai and Oba) uses a static permittivity of 7.6 to 8.9 by axis. Of three sites it is on the one that is lowest at a charge of +2, by 1.17 and 1.40 eV in PBEsol. Its other charges were started only there, and on another site its levels may differ.", "Only the nearest neighbours are listed, so longer bonds may be left out.", "The remaining notes are on the crystal's structure and ground state.", "A crystal with this formula and space group has been made, but this one began from another, predicted structure, and needn't have the same arrangement of atoms.", "The gap in r²SCAN+rVV10 is typically 20 to 30% too narrow, by our tests."], "caution": "The crystal's structure or ground state is in some doubt; see the notes after the results.", "structure": {"cell": {"a": 6.68, "b": 11.725, "c": 6.656, "beta": 108.64}, "sites": [["Al", "4a", 0, 0.0847, 0], ["Al", "4a", 0.0314, 0.2525, 0.5026], ["Se", "4a", 0.1352, 0.4152, 0.3644], ["Se", "4a", 0.1457, 0.2542, 0.8877], ["Se", "4a", 0.1586, 0.0792, 0.3837]], "relaxed_in": "r²SCAN+rVV10", "starting_structure": "a calculated one from the Alexandria database"}, "values": {"host_band_gap_eV": 3.47, "stable_charges": [2, 0, -2], "transition_levels": [{"charges": "+2/0", "above_valence_band_eV": 1.09, "below_conduction_band_eV": 2.38}, {"charges": "0/-2", "above_valence_band_eV": 3.04, "below_conduction_band_eV": 0.43}]}, "ground_state": {"method": "r²SCAN+rVV10", "program": "our DFT code", "energy_above_hull_meV_per_atom": 5, "magnetic_order": "none"}, "notes_on_the_results": {"notes": ["VASP then ran DD-RSH-CAM on six of the defect's structures and on the perfect cell, with the atoms held. Those are the states that were stable in r²SCAN or might become so, and the hybrid hasn't tested any other charge. The valence-band top is the perfect cell's highest level, moved by r²SCAN's step from its k-point to the true top, and the gap of 3.5 eV is DD-RSH-CAM's by our DFT code. DD-RSH-CAM's share of exact exchange falls from 100% at short range to 18% at long range, which is the inverse of the crystal's electronic permittivity, and is half way between at 0.4 Å.", "As the Fermi level rises through the gap, the defect's charge goes from +2 to 0, then −2. (+2/0) lies 1.09 eV above the valence-band top and 2.38 eV below the conduction-band bottom. It takes more than one electron at once (negative U), and there the charge +1 lies 0.90 eV higher. (0/−2) lies 3.04 eV above the valence-band top and 0.43 eV below the conduction-band bottom. It takes more than one electron at once (negative U), and there the charge −1 lies 0.26 eV higher.", "Counting from the valence-band top, the study from r²SCAN+rVV10's energies, in HSE06's gap of 3.0 eV, has (+2/0) at 0.73 eV; (0/−2) at 2.69 eV. That puts (+2/0) 2.24 eV and (0/−2) 0.28 eV below HSE06's conduction-band bottom.", "At a charge of +2, one Al atom nearby moves 2.2 Å away from the site, and then has 5 Se at 2.38 to 2.67 Å, while one other Al atom moves 2.0 Å away from the site. At a charge of 0, its 2 nearest Al (at first 2.31 Å away) move about 0.35 Å inwards. At a charge of −2, one Al atom nearby moves 1.5 Å towards the site, and then has 3 Se at 2.35 to 2.59 Å and 1 Al at 2.57 Å, while one other Al atom moves 0.9 Å towards the site.", "The remaining notes are on the crystal's structure and ground state.", "The crystal lies 5 meV per atom above another structure of this formula, one built by analogy with a form of GaCrSe₃, in space group Pnma."]}, "run_times": {"this_property": ["Our DFT code, r²SCAN DFPT permittivity and Born charges with their ground state (10 atoms, 4×4×4 k-mesh, further k-points of its own for the field's response): 52 s on 16 vCPUs (Intel Xeon).", "Our DFT code, RPA@r²SCAN dielectric matrix at one q-point with its ground state (10 atoms, 3 k-points, 1,030 empty bands, 150 eV screening cutoff): 31 s on 16 vCPUs (Intel Xeon).", "Our DFT code, DD-RSH-CAM single point (10 atoms, 36 k-points): 65 s on 16 vCPUs (Intel Xeon).", "Our DFT code, r²SCAN single point, 2 runs (10 atoms): 12 s (36 k-points) and 28 s (180 k-points) on 4 vCPUs (AMD EPYC).", "Our DFT code, r²SCAN single point with band energies (10 atoms, 36 k-points, bands at 97 k-points): 10 s on 16 vCPUs (AMD EPYC).", "Our DFT code, r²SCAN single point with band energies, 2 runs (10 atoms): 12 s (36 k-points, bands at 11 k-points) and 21 s (80 k-points, bands at 4 k-points) on 4 vCPUs.", "Our DFT code, HSE06 single point (10 atoms, 36 k-points): 47 s on 16 vCPUs (Intel Xeon).", "Our DFT code, r²SCAN DFPT Γ-point phonons, permittivity and Born charges with their ground state (10 atoms, 4×4×4 k-mesh, further k-points of its own for the field's response): 72 s on 16 vCPUs (Intel Xeon).", "pydefect, finite-size charge corrections, 25 runs: 2 to 4 s each on 4 vCPUs, summing to 61 s.", "Its runs, timed or not, include those on the perfect crystal, and the semilocal search for the defect's structures."]}}